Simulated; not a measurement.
{"formula": "BaZnP2O7", "space_group": "P-1", "property": "electronic permittivity and Born charges", "method": {"name": "HSE06 perturbation theory, with the ions held, on the structure from r²SCAN", "program": "dft", "known_error": "In our tests of HSE06 on 19 crystals without moments, the electronic permittivity was typically 2% from the measured one, and at worst 35% too low."}, "notes": ["The indices and the reflectance, at normal incidence, hold well below the gap and above the vibrations, and the polarisability is by Clausius and Mossotti's relation. A single permittivity is a mean over directions, and the single index and the reflectance follow from the mean electronic permittivity. The principal indices are listed lowest first, and the birefringence is their spread.", "Tensors have x along a and y in the plane of a and b, and a Born tensor is that of the atom at its site's listed position, with a row for each direction of the field. An element's sites are numbered in the structure's order.", "The structure's stability wasn't tested in HSE06.", "The remaining notes are on the crystal's structure and ground state.", "The gap in r²SCAN is typically 20 to 30% too narrow, by our tests."], "structure": {"cell": {"a": 5.311, "b": 7.357, "c": 7.595, "alpha": 102.57, "beta": 92.5, "gamma": 94.11}, "sites": [["Ba", "2i", 0.2018, 0.2765, 0.4317], ["Zn", "2i", 0.2007, 0.1119, 0.8946], ["P", "2i", 0.2972, 0.7689, 0.2855], ["P", "2i", 0.2949, 0.6887, 0.8998], ["O", "2i", 0.0677, 0.8857, 0.2974], ["O", "2i", 0.1112, 0.8447, 0.9061], ["O", "2i", 0.2153, 0.5218, 0.7534], ["O", "2i", 0.2702, 0.6275, 0.0901], ["O", "2i", 0.2951, 0.6521, 0.426], ["O", "2i", 0.4315, 0.2311, 0.1031], ["O", "2i", 0.4559, 0.1087, 0.7033]], "relaxed_in": "r²SCAN", "starting_structure": "a measured one from the Crystallography Open Database"}, "values": {"electronic_permittivity": 2.76, "refractive_index": 1.66, "principal_refractive_indices": [1.634, 1.666, 1.68], "birefringence": 0.046, "reflectance_below_the_gap": 0.062, "electronic_polarisability_Å3_per_formula_unit": 12.7, "electronic_permittivity_tensor": [[2.79, 0.01, 0.02], [0.01, 2.67, -0.01], [0.02, -0.01, 2.8]], "born_charges_e": [{"site": "Ba", "mean": 2.79, "tensor": [[2.63, 0, 0.01], [0.02, 2.68, 0.16], [0.02, 0.01, 3.05]]}, {"site": "Zn", "mean": 2.28, "tensor": [[2.64, 0.1, 0.07], [0.17, 2.06, -0.18], [0, -0.06, 2.14]]}, {"site": "P1", "mean": 3.42, "tensor": [[3.63, -0.05, -0.06], [-0.13, 3.08, -0.42], [-0.01, -0.06, 3.56]]}, {"site": "P2", "mean": 3.47, "tensor": [[3.56, -0.07, 0.03], [-0.18, 3.28, 0.27], [0.12, 0.04, 3.57]]}, {"site": "O1", "mean": -1.75, "tensor": [[-2.23, 0.48, -0.11], [0.47, -1.63, 0.12], [-0.06, 0, -1.41]]}, {"site": "O2", "mean": -1.8, "tensor": [[-1.92, 0.55, 0.07], [0.52, -2.1, -0.06], [0.01, 0.01, -1.39]]}, {"site": "O3", "mean": -1.63, "tensor": [[-1.25, -0.04, -0.18], [-0.05, -1.69, -0.65], [-0.21, -0.64, -1.96]]}, {"site": "O4", "mean": -1.7, "tensor": [[-1.01, 0, 0.13], [0.01, -1.19, 0.14], [0.1, 0.03, -2.9]]}, {"site": "O5", "mean": -1.71, "tensor": [[-1.59, -0.03, -0.03], [-0.02, -1.87, 0.54], [-0.02, 0.64, -1.67]]}, {"site": "O6", "mean": -1.69, "tensor": [[-2.31, -0.49, -0.05], [-0.42, -1.21, -0.1], [-0.03, -0.07, -1.54]]}, {"site": "O7", "mean": -1.67, "tensor": [[-2.15, -0.46, 0.12], [-0.38, -1.4, 0.17], [0.08, 0.09, -1.45]]}]}, "ground_state": {"method": "r²SCAN", "program": "dft", "energy_above_hull_meV_per_atom": 0, "magnetic_order": "none"}, "run_times": {"this_property": ["HSE06 single point (22 atoms, 12 k-points): 12 s on 16 vCPUs (AMD EPYC).", "HSE06 DFPT permittivity and Born charges with their ground state (22 atoms, 12 k-points): 4.8 min on 16 vCPUs (AMD EPYC).", "Together these used 80 vCPU-minutes."]}}